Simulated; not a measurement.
{"formula": "Ce4NiOS6", "space_group": "P6_3mc", "property": "relaxed structure and formation energy", "method": {"name": "r²SCAN", "program": "dft", "known_error": "On magnetic metals in our tests, it missed measured formation enthalpies by 0.08 eV per atom and volumes by 2% on average. Its competing phases and elements may have used any of our builds. Put on one zero, their energies agreed within 0.13 meV per atom in nine of ten, but about one magnetic run in fifty ended in another state."}, "notes": ["A learned potential took the relaxation's first steps, and DFT finished it. No distortion of lower symmetry was looked for, except any that an order of spins or orbitals brings, so the crystal may be unstable against one.", "The hull is built from a list of measured and predicted phases of these elements, in the same method. Most of those were relaxed by a learned potential and then loosely by DFT, which in a few left the potential's cell as it was.", "In our tests the cohesive energies of 22 transition metals missed by 0.4 eV per atom on average, and a compound carries its elements' errors in proportion.", "A label such as Ce1 counts that element's sites, in the structure's order.", "Our list of phases has no other structure of this formula, so none was compared.", "r²SCAN leaves the 4f electron of trivalent Ce at the Fermi level, which can make an insulator a metal. A partly filled 4f shell has several states in r²SCAN, and a calculation can end in one that is up to 0.1 eV per atom above the lowest.", "Without a U, r²SCAN can turn an insulating sulfide or selenide with moments into a metal, as r²SCAN did GaV₄S₈ in our tests, though most such metals had no gap in HSE06 either.", "r²SCAN can give a metal moments that are too large, or that the real one lacks, and can choose the wrong order.", "The moment on Ce is the spin alone, without the orbital moment, which opposes the spin and is usually larger."], "caution": "Some of these results are doubtful; see the notes after them.", "structure": {"cell": {"a": 9.133, "c": 6.926}, "sites": [["Ce", "2b", "1/3", "2/3", 0], ["Ce", "6c", 0.1928, 0.8072, 0.4588], ["Ni", "2a", 0, 0, 0.1319], ["O", "2b", "1/3", "2/3", 0.3477], ["S", "6c", 0.1339, 0.8661, 0.0689], ["S", "6c", 0.4684, 0.5316, 0.7363]], "relaxed_in": "r²SCAN", "before_relaxation": {"source": "a guess, made by putting other elements into another crystal's structure, and relaxing or resizing it with learned potentials", "space_group": "P6_3mc", "cell": {"a": 9.114, "c": 6.896}, "sites": [["Ce", "2b", "1/3", "2/3", 0], ["Ce", "6c", 0.1924, 0.8076, 0.4583], ["Ni", "2a", 0, 0, 0.1278], ["O", "2b", "1/3", "2/3", 0.3477], ["S", "6c", 0.1339, 0.8661, 0.0678], ["S", "6c", 0.4691, 0.5309, 0.7389]]}}, "values": {"formation_energy_eV_per_atom": -2.28, "energy_above_hull_meV_per_atom": 30, "cohesive_energy_eV_per_atom": 5.71, "band_gap_eV": 0.0, "states_at_fermi_level_per_eV_per_atom": 0.44, "unenhanced_sommerfeld_coefficient_mJ_per_K2_per_mol_of_atoms": 1.03, "density_g_per_cm3": 5.49, "volume_Å3_per_atom": 20.85, "magnetic_order": "ferrimagnetic", "kind_of_order_is_decided_in_this_method": true, "net_moment_μB_per_formula_unit": 2.0, "dimensions_of_bonding": 3, "is_polar": true, "nearest_neighbours_Å": {"Ni–S": 2.16, "Ce–O": 2.35, "Ce–S": 2.81}, "neighbours": {"Ce1": "1 O at 2.41 Å and 9 S (3 at 2.81, 3 at 3.19 and 3 at 3.54 Å)", "Ce2": "1 O at 2.35 Å, 7 S at 2.81 to 3.19 Å and 1 Ni at 3.28 Å", "Ni": "3 S at 2.16 Å and 3 Ce at 3.28 Å", "O": "4 Ce (3 at 2.35 and 1 at 2.41 Å)", "S1": "1 Ni at 2.16 Å and 4 Ce (2 at 2.81, 1 at 2.86 and 1 at 3.19 Å)", "S2": "6 Ce at 2.81 to 3.54 Å"}, "shortest_distances_of_other_pairs_Å": {"Ni–Ni": 3.46, "Ce–Ce": 3.85}, "lowest_mixture_of_other_formulas": [{"formula": "Ce2S3", "space_group": "Pnma", "share_of_atoms": 0.625, "formation_energy_eV_per_atom": -2.422, "structure_is_from": "the Materials Project"}, {"formula": "Ce4O4S3", "space_group": "Pbam", "share_of_atoms": 0.229, "formation_energy_eV_per_atom": -3.19, "structure_is_from": "the Materials Project"}, {"formula": "Ni3S2", "space_group": "R32", "share_of_atoms": 0.104, "formation_energy_eV_per_atom": -0.432, "structure_is_from": "the Materials Project"}, {"formula": "NiS", "space_group": "P6_3/mmc", "share_of_atoms": 0.042, "formation_energy_eV_per_atom": -0.486}], "energy_above_that_mixture_meV_per_atom": 30}, "notes_on_the_results": {"notes": ["The states at the Fermi level are averaged over about 0.1 eV. Its bands overlap so little that this average may be what gives it most of them, so they and the Sommerfeld coefficient are only rough.", "Through its 1 O and 9 S, Ce1 shares faces with 9 Ce, edges with 3 Ce, and corners with 6 Ce and 3 Ni. Through its 1 O and 7 S, Ce2 shares faces with 5 Ce, edges with 5 Ce and 1 Ni, and corners with 6 Ce and 1 Ni. Through its 3 S, Ni shares edges with 3 Ce, and corners with 6 Ce.", "The formation energy is relative to fcc Ce, ferromagnetic fcc Ni, O₂ molecules and orthorhombic S₈.", "The relaxed crystal is itself among the listed phases, one built by analogy with a form of La₄MnOS₆.", "Any gap is under 0.05 eV, as the valence and conduction bands touch or nearly do. They are at most 0.02 eV apart."]}, "run_times": {"relaxation_and_ground_state": ["The learned potential PET-OMat, first guess at the structure, which DFT may not use (24 atoms): 8 s on 4 vCPUs (AMD EPYC).", "r²SCAN single point (24 atoms, 36 k-points, spin-polarised): 28 min on 4 vCPUs (Intel Xeon).", "r²SCAN single point, 65 runs (spin-polarised): from 4.9 min to 2.0 h (both of those: 24 atoms, 150 k-points, light settings) on 16 vCPUs, summing to 40 h.", "r²SCAN single point, 8 runs (spin-polarised): from 20 min (24 atoms, 150 k-points, light settings) to 1.8 h (48 atoms, 108 k-points) on 32 vCPUs, summing to 7.1 h.", "r²SCAN relaxation, 2 runs (24 atoms, spin-polarised, 8 steps): 18 min (96 k-points) and 28 min (252 k-points) on 16 vCPUs (Intel Xeon).", "r²SCAN relaxation, 3 runs (48 atoms, spin-polarised): from 57 min (24 k-points, 7 steps) to 2.4 h (108 k-points, 9 steps) on 32 vCPUs, summing to 5.6 h.", "r²SCAN single point (24 atoms, 150 k-points, light settings): 56 s on 4 vCPUs (Intel Xeon).", "r²SCAN single point, 15 runs (24 atoms, 150 k-points, spin-polarised, light settings): 3.1 to 15 min each on 16 vCPUs, summing to 1.8 h.", "r²SCAN single point, with its SCF unconverged, 15 runs (spin-polarised): from 8.8 min (24 atoms, 150 k-points, light settings) to 69 min (48 atoms, 40 k-points) on 16 vCPUs, summing to 5.9 h.", "r²SCAN relaxation, with its SCF unconverged, 2 runs (48 atoms, 24 k-points, spin-polarised): 10 to 24 min each on 16 vCPUs (Intel Xeon).", "r²SCAN relaxation, with its SCF unconverged (48 atoms, 24 k-points, spin-polarised): 93 min on 32 vCPUs (Intel Xeon).", "r²SCAN single point with band energies, 5 runs (24 atoms, 252 k-points, spin-polarised): from 9.9 min to 20 min (both of those: bands at 69 k-points) on 16 vCPUs (Intel Xeon), summing to 78 min.", "Together these used 1269 vCPU-hours."]}}